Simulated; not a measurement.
{"property": "core-level binding energies and their shifts (XPS)", "surface": "hydroxylated bixbyite Y₂O₃(111), with 3.1 bridging OH per nm²", "species": "What this step leaves on the surface.", "step": "First ligand exchange, on hydroxylated bixbyite Y₂O₃(111), with 3.1 bridging OH per nm²: Ti(NMe₂)₄ binds at O–H and loses NMe₂ as HNMe₂", "equation": "O–H* + Ti(NMe₂)₄ → O–Ti(NMe₂)₃* + HNMe₂", "notation": "A star marks what is bound to the surface. NMe₂ is dimethylamido.", "molecules": ["Ti(NMe₂)₄, tetrakis(dimethylamido)titanium (TDMAT)", "HNMe₂, dimethylamine"], "structure_from": "r²SCAN+rVV10 in our DFT code relaxed it, after a search with a learned potential. In that functional the step's energy is -1.79 eV, where a negative one is downhill. That doesn't show that the step occurs, and the product may have lower forms.", "series": ["Core levels after a step on several surfaces: Ti(NMe₂)₄ binds at X–H and loses NMe₂ as HNMe₂, changing the surface", "Core levels after a step on hydroxylated bixbyite Y₂O₃(111), with 3.1 bridging OH per nm²: M(NMe₂)₄ binds at O–H and loses NMe₂ as HNMe₂, changing the central atom M", "Core levels after a step on hydroxylated bixbyite Y₂O₃(111), with 3.1 bridging OH per nm²: TiL₄ binds at O–H and loses L as HL, changing the ligand L"], "slab": "The slab was cut from the bulk crystal, with 3 trilayers, of which the lowest is held. Water was split on it, at places that were sought with the learned potential PET-MAD and ranked in r²SCAN+rVV10. Its back has the same ending, which is held too. Here its cell has 78 O, 48 Y, 29 H, Ti, 6 C and 3 N in all, on 1.94 nm², which makes 0.52 of the added species per nm².", "definition": "A binding energy is the energy that takes one electron out of that atom's core shell, with the other electrons relaxed and the nuclei held, as in the main line of an X-ray photoelectron spectrum (XPS). It counts from the clean face's vacuum level, with the substrate's own lines held where they are on the clean face, as spectra are aligned in practice. A measured spectrum counts from the sample's Fermi level, and so lies several eV lower, so it's the distances between the lines here, the substrate's included, that compare with one. A shift is this line less the other, so that a positive one is a higher binding energy. Its initial-state part is the change in the depth of the shell's Kohn–Sham level without a hole, and its final-state part is the rest, which is negative where the hole is better screened. Satellites, multiplets and vibrations are left out.", "method": "Plane-wave PAW DFT in VASP 6.6.1, in r²SCAN, HSE06 and PBEsol, all on that one structure, with a cutoff of 450 eV, real-space projectors, Gaussian smearing of 0.05 eV, the Γ point, and the Coulomb kernel cut off across the vacuum. The PAW files are O, Y_sv, H, Ti_sv, C and N_GW. Each energy is the difference of two self-consistent total energies, with and without the hole (ΔSCF). The hole is spherical and has no spin, and the rest of the core is frozen. The runs have no spin. The electron leaves the slab. Our own classical correction turns the thin slab, with a hole in every cell, into a thick solid with one hole. It treats the hole as a charge in a layered dielectric (after Komsa and Pasquarello, Phys. Rev. Lett. 110, 095505, 2013), whose permittivity is the slab's own answer to a field in r²SCAN. With a hole the bands' fillings are held, with few or no empty bands, so VASP's warnings of too few bands and of their order are expected. The energy is minimised until a step gains under 3 meV, or for at most 16 steps (twice, if those still gain over 30), in PBEsol from the ground state's orbitals, and then in each other functional from the last one's. That aims at the state which grows out of the ground state, though where the hole pulls an empty level down, electrons can drift into it. Charges are Bader's, from critic2, and count the hole's own. They're only a rough guide to a shift, since a hole makes its atom's basin swell, and the border between two atoms of one element moves easily. So a species' gain of Bader electrons overstates what the hole draws from the slab, most of all where its atom is bonded to the surface. A bond here is a distance within about 0.4 Å of the sum of two covalent radii.", "scale": "The calculation gives only differences, so each functional is made to match one measured line of each element, which no shift depends on: Ti 2p3/2 at 453.8 eV from the Fermi level in titanium (as given by the X-Ray Data Booklet), with HSE06 made to match r²SCAN on TiCl4 gas instead; N 1s at 405.52 eV in NH3 gas (as given by Jana and Herbert, 2023); C 1s at 290.84 eV in CH4 gas (as given by Wang and Chong, 2025); Y 3d5/2 at 155.8 eV from the Fermi level in yttrium (as given by the X-Ray Data Booklet), with HSE06 made to match r²SCAN on YCp3 gas instead; O 1s at 539.9 eV in H2O gas (as given by Ozaki et al., 2016). ", "known_errors": "Our lab check was on OH, water and small molecules on oxides, half of them on TiO₂. r²SCAN missed 14 measured shifts between two lines of one element in one sample by 0.30 eV on average, or 11% of their mean size (HSE06 by 0.31 eV and PBEsol by 0.29 eV), and by 1.1 at most, and had the right sign in 14 of the 14 of 0.2 eV or more. It missed 4 distances between lines of unlike elements by 0.34 eV on average, or 0.16% (HSE06 by 0.26 eV and PBEsol by 0.53 eV), and by 0.5 at most. That met our own marks. It had no case like this one, with such a species on this sort of substrate, so these values' errors may be larger. A transition metal's own line in a compound is less sure: r²SCAN missed 6 measured shifts of Ti, Cr, Fe and Co between gases by 0.45 eV on average, or 18% (HSE06 by 0.30 eV). The scale of Ti and Y is set in a metallic crystal, and carries over to other materials less well. On such scales r²SCAN's binding energies of gases were off from measurements by -0.1 to +0.1 eV for Sn, -1.2 to -0.3 eV for Ti, -1.1 to -0.3 eV for Cr, +0.3 to +0.4 eV for Fe and +0.2 to +0.9 eV for Co (at most 0.3%), and no other element was tested. A distance between such a line and another element's has that error too, and shifts between like compounds should be surer. On the molecules by which we chose the PAW files, r²SCAN's shifts differed on average from those of all-electron PySCF, whose whole core relaxes, by 0.09 eV for Ti (3%; 3 molecules; 0.10 eV in the final-state part alone), 0.04 eV for N (1%; 8 molecules; 0.02 eV in the final-state part alone), 0.05 eV for C (1%; 10 molecules; 0.03 eV in the final-state part alone), 0.01 eV for Y (1%; 3 molecules; 0.03 eV in the final-state part alone) and 0.03 eV for O (2%; 8 molecules; 0.05 eV in the final-state part alone). In tests on a few insulators and semiconductors, a line moved by 0.03 eV on average and 0.16 at most with the holes twice as far apart, at the same coverage (21 holes, in PBEsol); by 0.03 eV on average and 0.10 at most with a thicker slab (9 holes, in PBEsol); by 0.01 eV on average and 0.08 at most with a finer k-mesh (15 holes, in PBEsol); by 0.03 eV on average and 0.13 at most with a cutoff of 600 eV and exact projectors (9 holes, in r²SCAN). Between our thin slabs of one compound, the distance of the substrate's own lines from each other varies by up to about 0.4 eV (0.7 in SrTiO₃). No shift of a surface species from a free molecule was checked against measurements, and such a one also has the error of the face's vacuum level. The lines are for this coverage, and include the field of the species in the other cells. In three PBEsol tests outside metals, a quarter of the coverage moved a line by 0.14 to 0.37 eV, or 14 to 27% of the species' change to the vacuum level. A line also depends on its structure: bonds 0.02 Å shorter moved one molecule's Hf 4f by 0.22 eV.", "doubts_on_the_structure": ["Each line's atom is described by its bonds in the structure that was used."], "substrate": {"about": "Its own lines are of a hole on one atom near the clean slab's middle, which is only 4 Å under its outermost atoms, moved by their initial-state shifts to the mean of that element's atoms there.", "binding_energy_eV": {"Y 3d5/2": {"r²SCAN": 159.92, "HSE06": 160.01, "PBEsol": 159.85}, "O 1s": {"r²SCAN": 532.89, "HSE06": 532.81, "PBEsol": 533.15}}, "standard_deviation_of_those_atoms'_levels_in_r²SCAN_eV": {"Y": 0.16, "O": 0.09}, "electronic_permittivity_in_the_slab's_middle_in_r²SCAN": 3.9, "change_of_the_vacuum_level_from_the_clean_face's_in_r²SCAN_eV": -0.08}, "lines": [{"line": "Ti 2p3/2", "atom": "Ti1", "which_is": "Ti in C6H18N3Ti, bonded to 3 N, and to O of the surface", "atoms_like_it_with_itself": 1, "bond_lengths_ang": {"N": [1.9, 1.99, 2.03], "surface O": [1.71]}, "height_over_the_clean_face's_outermost_heavy_atom_ang": 1.6, "doubt": "Its energy was slow to settle, probably as electrons drifted into a level that the hole pulls down. So every functional's value may include some or all of that transfer, and a measured line may be split, or lie higher. ", "binding_energy_eV": {"r²SCAN": 460.25, "HSE06": 460.26, "PBEsol": 459.97}, "shifts": [{"from": "free Ti(NMe2)4's Ti bonded to 4 N", "eV": {"r²SCAN": -0.32, "HSE06": -0.31, "PBEsol": -0.33}, "initial-state_part_in_r²SCAN_eV": 0.27, "final-state_part_in_r²SCAN_eV": -0.59}], "in_r²SCAN": {"bader_charge_without_and_with_the_hole_e": [2.06, 1.8], "species'_gain_of_bader_electrons_with_the_hole": 0.43, "correction_for_the_hole's_images_already_included_eV": 2.01}}, {"line": "N 1s", "atom": "N2", "which_is": "N in C6H18N3Ti, bonded to 2 C and Ti, and to Y of the surface", "atoms_like_it_with_itself": 2, "bond_lengths_ang": {"C": [1.47, 1.47], "Ti": [1.99], "surface Y": [2.68]}, "height_over_the_clean_face's_outermost_heavy_atom_ang": 1.3, "binding_energy_eV": {"r²SCAN": 402.26, "HSE06": 402.31, "PBEsol": 402.39}, "shifts": [{"from": "free Ti(NMe2)4's N bonded to 2 C and Ti", "eV": {"r²SCAN": -0.58, "HSE06": -0.58, "PBEsol": -0.61}, "initial-state_part_in_r²SCAN_eV": 0.25, "final-state_part_in_r²SCAN_eV": -0.83}], "in_r²SCAN": {"bader_charge_without_and_with_the_hole_e": [-1.29, -1.2], "species'_gain_of_bader_electrons_with_the_hole": 0.19, "range_of_the_like_atoms'_initial-state_shifts_from_this_one_eV": [0.0, 0.07], "correction_for_the_hole's_images_already_included_eV": 1.98}}, {"line": "C 1s", "atom": "C3", "which_is": "C in C6H18N3Ti, bonded to 3 H and N", "atoms_like_it_with_itself": 6, "bond_lengths_ang": {"H": [1.09, 1.1, 1.1], "N": [1.47]}, "height_over_the_clean_face's_outermost_heavy_atom_ang": 1.6, "binding_energy_eV": {"r²SCAN": 289.82, "HSE06": 289.85, "PBEsol": 289.74}, "shifts": [{"from": "free Ti(NMe2)4's C bonded to 3 H and N (the mean of 8 such atoms, at 290.83 eV in r²SCAN, which lie from 290.77 to 290.88)", "eV": {"r²SCAN": -1.01, "HSE06": -1.0, "PBEsol": -1.06}, "initial-state_part_in_r²SCAN_eV": 0.0, "final-state_part_in_r²SCAN_eV": -1.01}], "in_r²SCAN": {"bader_charge_without_and_with_the_hole_e": [0.33, -0.79], "species'_gain_of_bader_electrons_with_the_hole": 0.15, "range_of_the_like_atoms'_initial-state_shifts_from_this_one_eV": [-0.12, 0.64], "correction_for_the_hole's_images_already_included_eV": 1.97}}, {"line": "N 1s", "atom": "N4", "which_is": "N in C6H18N3Ti, bonded to 2 C and Ti", "atoms_like_it_with_itself": 1, "bond_lengths_ang": {"C": [1.44, 1.45], "Ti": [1.9]}, "height_over_the_clean_face's_outermost_heavy_atom_ang": 3.4, "binding_energy_eV": {"r²SCAN": 402.38, "HSE06": 402.43, "PBEsol": 402.52}, "shifts": [{"from": "free Ti(NMe2)4's N bonded to 2 C and Ti", "eV": {"r²SCAN": -0.45, "HSE06": -0.46, "PBEsol": -0.47}, "initial-state_part_in_r²SCAN_eV": 0.22, "final-state_part_in_r²SCAN_eV": -0.67}], "in_r²SCAN": {"bader_charge_without_and_with_the_hole_e": [-1.27, -1.19], "species'_gain_of_bader_electrons_with_the_hole": 0.2, "correction_for_the_hole's_images_already_included_eV": 2.15}}, {"line": "Y 3d5/2", "atom": "Y5", "which_is": "surface Y bonded to 5 O, and to N of the species", "atoms_like_it_with_itself": 2, "bond_lengths_ang": {"O": [2.19, 2.25, 2.27, 2.3, 2.33], "species N": [2.68]}, "height_over_the_clean_face's_outermost_heavy_atom_ang": -1.3, "binding_energy_eV": {"r²SCAN": 160.05, "HSE06": 160.16, "PBEsol": 159.96}, "shifts": [{"from": "the substrate's own line", "eV": {"r²SCAN": 0.13, "HSE06": 0.14, "PBEsol": 0.1}, "initial-state_part_in_r²SCAN_eV": 0.16, "final-state_part_in_r²SCAN_eV": -0.03}], "in_r²SCAN": {"bader_charge_without_and_with_the_hole_e": [2.2, 2.51], "correction_for_the_hole's_images_already_included_eV": 1.74}}, {"line": "O 1s", "atom": "O6", "which_is": "surface O bonded to Y, and to Ti of the species", "atoms_like_it_with_itself": 1, "bond_lengths_ang": {"Y": [2.3], "species Ti": [1.71]}, "height_over_the_clean_face's_outermost_heavy_atom_ang": 0.7, "binding_energy_eV": {"r²SCAN": 534.08, "HSE06": 534.03, "PBEsol": 534.22}, "shifts": [{"from": "the substrate's own line", "eV": {"r²SCAN": 1.19, "HSE06": 1.22, "PBEsol": 1.07}, "initial-state_part_in_r²SCAN_eV": 1.16, "final-state_part_in_r²SCAN_eV": 0.03}], "in_r²SCAN": {"bader_charge_without_and_with_the_hole_e": [-1.16, -0.72], "correction_for_the_hole's_images_already_included_eV": 1.96}}], "agreement_of_the_functionals": {"shifts_whose_sign_they_agree_on": 6, "shifts_whose_sign_they_disagree_on": 0, "their_mean_span": "0.05 eV, or 9% of the shifts' mean size"}, "clean_face's_top_atoms'_binding_energies_in_r²SCAN_eV": ["O bonded to H and 3 Y, 0.0 Å deep: 535.30", "O bonded to H and 3 Y, 0.1 Å deep: 535.96", "Y bonded to 6 O, 1.6 Å deep: 160.32", "O bonded to 3 Y, 0.6 Å deep: 532.53", "Y bonded to 5 O, 1.2 Å deep: 160.03", "O bonded to 4 Y, 1.8 Å deep: 532.79"], "structure": {"about": "In Å, with z along the outward normal. The atoms with lines are numbered, and the rest of the species and the slab's nearest atoms follow.", "cell_ang": [[14.966, 0.0, 0.0], [-7.483, 12.961, 0.0], [0.0, 0.0, 25.0]], "atoms": ["Ti1 0.00 0.00 0.00", "N2 -0.63 -1.87 -0.27", "C3 2.45 1.66 0.03", "N4 -0.13 0.42 1.85", "Y5 -0.39 -2.40 -2.88", "O6 -1.14 0.92 -0.87", "C -1.02 1.32 2.54", "C 0.79 -0.25 2.74", "H -0.46 2.11 3.07", "H -1.70 1.79 1.83", "H -1.62 0.79 3.30", "H 1.43 0.46 3.28", "H 1.45 -0.93 2.19", "H 0.27 -0.86 3.50", "C -2.06 -1.93 0.10", "C 0.05 -2.97 0.42", "H -2.63 -1.14 -0.41", "H -2.20 -1.78 1.18", "H -2.47 -2.91 -0.16", "H -0.30 -3.94 0.03", "H 1.13 -2.94 0.23", "H -0.13 -2.95 1.50", "C 2.79 -0.64 -0.53", "N 1.87 0.48 -0.62", "H 2.28 -1.57 -0.82", "H 3.67 -0.51 -1.19", "H 3.19 -0.78 0.48", "H 1.77 2.51 -0.05", "H 2.68 1.47 1.09", "H 3.39 1.95 -0.47", "O 1.35 -3.64 -2.40", "O -0.30 -2.63 -5.12", "O -2.26 -3.62 -2.45", "H 5.35 3.12 -0.63", "O -2.04 -0.96 -3.57", "Y -2.48 1.02 -2.73", "O 1.40 -0.99 -3.37", "H -2.09 3.09 -0.89", "O 1.43 3.41 -2.45", "Y 1.47 1.26 -3.11", "O 5.40 3.24 -1.58", "Y 3.16 -2.55 -3.13", "O -4.35 -0.11 -2.24", "O 5.00 -1.32 -3.45", "O -2.38 3.30 -1.78", "Y -3.96 -2.22 -2.72", "O 3.59 1.88 -3.44", "O -0.65 1.84 -3.73", "Y 5.55 0.87 -3.15", "Y 3.45 4.13 -2.88", "H 5.13 -3.43 -0.65", "O -0.25 -6.47 -2.20", "O 5.21 -3.55 -1.60", "Y -2.25 -1.49 -5.74"]}, "run_times": ["the ground state of a slab in VASP, in PBEsol and then r²SCAN and then HSE06, with its answer to a field (165 atoms): 5,366 s on 16 vCPUs (Intel Xeon).", "a core hole of a slab in VASP, in PBEsol and then r²SCAN and then HSE06, 6 runs (165 atoms): 3,490 to 4,877 s each on 16 vCPUs (AMD EPYC, Intel Xeon)."]}